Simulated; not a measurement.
{"material": "amorphous SiO₂/largely crystalline HfO₂ with an oxide layer of 75% Pr and 25% Gd", "family": "dipole layers between amorphous silica and largely crystalline hafnia", "design": {"dopant": "Pr", "codopant": "Gd", "share": 25}, "added_cations_1e14_per_cm2": {"Gd": 1.81, "Pr": 5.44}, "method": "Learned potentials made this structure. NEP89 quenched the two films, and PET-MAD relaxed them, and then, with every mass set to 25 u, melted the middle of the stack at 5000 K, held it at 3200 K for 4.5 ps, cooled it to 1400 K in 9 ps and then to 100 K, and relaxed it. r²SCAN in VASP at 420 eV (PAW, Γ point, dipole correction) then relaxed it for up to 12 steps, towards 0.12 eV/Å. Atoms tagged 0 stayed where the potentials put them, and those tagged 2 moved as one body. A threshold shift is the vacuum step of a blank, which is the same stack with a layer of HfO₂, less this stack's. The learned potential is poor for open 4f shells, so it melted Y in place of Gd, and only the DFT relaxation tells the two apart. There Gd is trivalent, with its 4f electrons held in the core, so their levels are left out of the gap. The learned potential is poor for open 4f shells, so it melted La in place of Pr, and only the DFT relaxation tells the two apart. There Pr is trivalent, with its 4f electrons held in the core, so their levels are left out of the gap. Our DFT code has no PAW file of Eu, Gd or Yb with 4f in the core, so VASP calculated these cells. The undoped ones are our DFT code's.", "check_against_measurements": "This method missed its check: for six elements, differences between mean shifts were 0.32 V off, where 0.25 was allowed and predicting no change gives 0.44. That supports a large change's direction, and not its size. The other quantities are unchecked. Measured with Gd alone, in other stacks: about −0.35 V from a cap of unknown dose, though +0.11 V without the gate's silicon overlayer (Caraveo-Frescas et al., Applied Physics Letters, 2012). No measured shift was compared for Pr.", "limits": "There is no silicon channel, gate metal or fixed charge, and the layer was put at the interface by hand. The potentials have no explicit long-range electrostatics. PET-MAD's energies favour large dipoles more than r²SCAN's do, so it probably exaggerates differences between layers. The slab's free faces can set its gap. The melt's height is fixed by an assumed volume for each oxide, which the added thickness mostly repeats.", "note": "This is one small glass. Its step scatters from glass to glass by 0.6 to 1.2 V, depending on the layer, so only the mean of many is a prediction. A state's shares are of its weight inside VASP's PAW spheres, and another division would give other shares.", "caution": "Some of these results are doubtful; see the notes after them.", "zero_of_the_shifts": "The blank only adds HfO₂ to HfO₂, which should shift nothing, yet its vacuum step lies 0.26 ± 0.05 V from that of the stack with no layer, for an unknown cause. So the zero of these shifts is unsure by about that much, and those from the blank were mostly more negative than the measured ones.", "threshold_shift_of_all_cells_V": {"mean": -0.551, "standard_error": 0.065, "cells": 128, "mean_from_the_stack_with_no_layer": -0.287}, "r2SCAN": {"vacuum_step_hafnia_less_silica_eV": -0.889, "slab_gap_eV": 3.411, "highest_filled_state_shares": {"Si": 0.0, "O": 0.93, "Hf": 0.07, "Pr": 0.0, "Gd": 0.0}, "lowest_empty_state_shares": {"Si": 0.0, "O": 0.15, "Hf": 0.84, "Pr": 0.0, "Gd": 0.0}, "threshold_shift_V": -0.271, "largest_force_left_eV_per_angstrom": 0.057, "dopants": {"Gd": {"effective_coordination_number": 4.57, "oxygen_bond_angstrom": 2.223, "share_of_its_oxygens_on_Si": 0.14, "share_of_its_oxygens_on_Hf": 0.71}, "Pr": {"effective_coordination_number": 5.18, "oxygen_bond_angstrom": 2.398, "share_of_its_oxygens_on_Si": 0.29, "share_of_its_oxygens_on_Hf": 0.71}}, "Si_O_Si_bridges": 43, "oxygens_on_one_Si": 10, "O_O_bonds": 0}, "structure_from_the_learned_potentials": {"cell_angstrom": [10.5, 10.5, 30.0], "elements": "Si Si O O Si O Si O Si Si O O O O O O Si O O Si O O Si O O O O O Si O O O O Si O O Si Si O O Si O Si Si O O Si Si O O O O O O Si O O O O O O O Si O O Si O Si Si O O Si O O O O O O Hf O Hf O O O Hf O O O O O O O Hf O O Hf O O O Hf O Hf Hf Hf Hf O Hf O Hf Hf O Hf O O O O O Hf O O Hf Hf O O Hf Hf O O O O O O O O O Hf Hf O O O Hf O Hf Hf Pr Pr O O Gd O O O O Pr O Gd Pr Pr O O O O Pr O", "tags": "01010000111000011101111001001111111001100001110001010110001110011110111022211112211121111122122211112122122121122121211221212111121112221121111211111111111111111111", "positions_angstrom": [[4.026, 0.804, 6.247], [8.634, 4.854, 10.366], [7.85, 9.579, 5.401], [7.995, 6.239, 9.808], [6.425, 9.243, 6.159], [7.815, 1.216, 8.615], [9.622, 6.257, 6.076], [5.628, 2.714, 8.895], [5.094, 7.7, 11.192], [2.936, 2.354, 10.884], [1.692, 5.479, 12.029], [0.784, 2.546, 5.556], [5.471, 4.987, 5.608], [0.204, 5.222, 5.376], [9.85, 6.064, 7.695], [6.272, 7.028, 12.166], [7.007, 2.234, 9.581], [1.902, 9.787, 9.524], [6.724, 6.075, 7.668], [6.506, 6.368, 9.207], [10.152, 4.678, 9.87], [3.631, 3.708, 10.332], [2.12, 1.379, 17.366], [9.876, 7.841, 5.73], [8.093, 5.905, 5.567], [4.336, 0.336, 13.771], [2.8, 4.302, 5.496], [1.184, 4.244, 7.569], [7.835, 6.716, 12.486], [5.801, 7.726, 9.719], [1.692, 6.082, 9.334], [2.07, 1.848, 9.574], [2.07, 2.612, 12.192], [4.707, 4.01, 9.183], [5.6, 5.184, 9.816], [3.598, 0.368, 7.781], [8.024, 10.09, 8.525], [2.141, 6.464, 10.878], [4.749, 9.178, 11.717], [4.524, 2.376, 6.091], [1.084, 0.961, 5.86], [5.212, 10.276, 5.775], [9.383, 9.387, 5.971], [8.848, 9.39, 11.433], [8.958, 2.239, 12.082], [6.877, 1.862, 13.664], [1.238, 4.073, 5.957], [2.177, 0.593, 8.57], [4.113, 4.438, 7.748], [6.69, 1.517, 10.981], [6.049, 7.687, 5.76], [3.723, 6.855, 11.05], [2.629, 0.649, 5.379], [8.214, 9.443, 9.965], [7.609, 1.412, 12.314], [6.734, 9.429, 7.761], [9.28, 9.691, 7.576], [1.032, 0.646, 7.447], [7.865, 3.572, 9.827], [4.026, 1.177, 11.193], [1.289, 7.838, 11.188], [10.432, 10.447, 5.278], [4.257, 4.004, 6.191], [8.017, 10.311, 12.451], [0.61, 1.563, 18.03], [1.39, 9.409, 11.002], [10.381, 9.985, 11.351], [0.467, 5.274, 8.589], [3.921, 10.472, 12.29], [8.853, 7.861, 11.926], [2.276, 10.095, 12.188], [6.55, 6.152, 6.074], [5.437, 9.782, 23.91], [7.903, 8.363, 22.567], [2.888, 9.906, 24.023], [8.447, 5.22, 11.974], [8.299, 0.792, 16.884], [0.126, 1.143, 22.013], [7.517, 2.832, 17.881], [10.411, 9.933, 24.066], [9.739, 1.359, 23.713], [0.958, 2.996, 20.371], [0.155, 8.2, 21.96], [9.427, 9.779, 19.853], [9.506, 4.696, 23.58], [1.533, 8.169, 18.13], [1.83, 10.402, 16.696], [9.533, 6.731, 19.492], [6.212, 1.208, 18.44], [0.129, 4.879, 21.928], [2.999, 6.563, 23.951], [7.927, 4.511, 22.396], [7.912, 10.186, 18.589], [0.503, 3.022, 23.86], [8.372, 6.388, 24.041], [6.659, 9.967, 22.34], [8.63, 1.634, 19.349], [7.016, 8.795, 15.321], [5.298, 5.048, 21.928], [3.195, 9.327, 18.067], [5.467, 1.307, 22.104], [7.808, 5.993, 18.722], [4.142, 8.245, 23.462], [1.832, 3.018, 22.334], [8.83, 7.921, 15.614], [2.655, 8.272, 22.047], [1.544, 9.969, 22.417], [1.354, 10.054, 20.299], [4.194, 1.059, 23.714], [4.869, 1.141, 19.892], [0.789, 4.74, 17.831], [9.564, 8.038, 23.618], [0.312, 6.448, 23.922], [9.375, 8.971, 17.379], [2.733, 4.81, 22.106], [6.265, 2.782, 16.209], [5.72, 1.749, 24.722], [5.59, 8.276, 19.834], [8.804, 4.299, 19.193], [8.59, 2.968, 24.422], [6.868, 6.337, 22.524], [0.145, 4.835, 19.75], [7.978, 0.878, 22.992], [4.101, 2.897, 20.167], [4.262, 4.946, 23.616], [0.362, 3.527, 16.05], [9.969, 3.88, 14.225], [8.903, 3.547, 16.625], [5.403, 8.254, 21.863], [3.418, 3.023, 23.785], [7.878, 6.433, 16.773], [4.226, 7.432, 18.699], [1.459, 6.441, 20.255], [5.491, 6.775, 23.898], [2.672, 1.154, 22.193], [1.626, 6.473, 22.353], [10.176, 0.067, 16.335], [6.623, 10.11, 20.35], [5.95, 4.302, 24.402], [6.678, 6.558, 20.355], [10.47, 1.176, 19.93], [6.366, 4.501, 18.456], [0.338, 8.253, 19.736], [6.78, 2.816, 23.482], [4.41, 4.976, 19.728], [0.328, 1.508, 13.027], [3.745, 5.658, 16.655], [5.661, 5.293, 14.664], [1.711, 6.383, 16.775], [0.162, 7.026, 15.368], [3.334, 0.98, 18.351], [0.27, 1.674, 15.296], [4.135, 9.747, 19.847], [7.596, 3.993, 14.639], [6.922, 8.394, 18.363], [0.257, 5.736, 13.578], [3.941, 4.004, 15.157], [5.566, 7.135, 16.219], [1.654, 4.843, 15.111], [4.429, 9.226, 16.584], [2.39, 2.685, 16.505], [8.306, 6.548, 14.02], [5.994, 0.39, 15.418], [9.763, 9.593, 14.75]]}, "structure_after_r2SCAN": {"cell_angstrom": [10.5, 10.5, 30.0], "elements": "Si Si O O Si O Si O Si Si O O O O O O Si O O Si O O Si O O O O O Si O O O O Si O O Si Si O O Si O Si Si O O Si Si O O O O O O Si O O O O O O O Si O O Si O Si Si O O Si O O O O O O Hf O Hf O O O Hf O O O O O O O Hf O O Hf O O O Hf O Hf Hf Hf Hf O Hf O Hf Hf O Hf O O O O O Hf O O Hf Hf O O Hf Hf O O O O O O O O O Hf Hf O O O Hf O Hf Hf Pr Pr O O Gd O O O O Pr O Gd Pr Pr O O O O Pr O", "tags": "01010000111000011101111001001111111001100001110001010110001110011110111022211112211121111122122211112122122121122121211221212111121112221121111211111111111111111111", "positions_angstrom": [[4.026, 0.804, 6.247], [8.631, 4.824, 10.349], [7.85, 9.579, 5.401], [7.998, 6.222, 9.808], [6.425, 9.243, 6.159], [7.815, 1.216, 8.615], [9.622, 6.257, 6.076], [5.628, 2.714, 8.895], [5.084, 7.67, 11.229], [2.914, 2.351, 10.882], [1.654, 5.473, 12.047], [0.784, 2.546, 5.556], [5.471, 4.987, 5.608], [0.204, 5.222, 5.376], [9.85, 6.064, 7.695], [6.246, 6.956, 12.195], [6.995, 2.218, 9.592], [1.861, 9.821, 9.554], [6.724, 6.075, 7.668], [6.507, 6.369, 9.212], [10.147, 4.656, 9.85], [3.654, 3.698, 10.367], [1.891, 0.967, 17.392], [9.876, 7.841, 5.73], [8.093, 5.905, 5.567], [4.269, 0.341, 13.802], [2.8, 4.302, 5.496], [1.184, 4.244, 7.569], [7.809, 6.607, 12.514], [5.804, 7.724, 9.757], [1.696, 6.061, 9.342], [2.109, 1.881, 9.526], [1.99, 2.581, 12.155], [4.703, 4.004, 9.19], [5.595, 5.185, 9.809], [3.598, 0.368, 7.781], [8.024, 10.09, 8.525], [2.123, 6.444, 10.895], [4.732, 9.149, 11.783], [4.524, 2.376, 6.091], [1.084, 0.961, 5.86], [5.212, 10.276, 5.775], [9.383, 9.387, 5.971], [8.802, 9.312, 11.457], [8.964, 2.098, 12.009], [6.908, 1.764, 13.705], [1.238, 4.073, 5.957], [2.177, 0.593, 8.57], [4.113, 4.438, 7.748], [6.655, 1.508, 10.998], [6.049, 7.687, 5.76], [3.704, 6.844, 11.066], [2.629, 0.649, 5.379], [8.228, 9.422, 9.963], [7.594, 1.338, 12.317], [6.734, 9.429, 7.761], [9.28, 9.691, 7.576], [1.032, 0.646, 7.447], [7.864, 3.548, 9.808], [3.986, 1.158, 11.22], [1.273, 7.822, 11.16], [10.432, 10.447, 5.278], [4.257, 4.004, 6.191], [7.935, 10.22, 12.467], [0.384, 1.12, 18.059], [1.351, 9.389, 11.019], [10.339, 9.927, 11.422], [0.467, 5.274, 8.589], [3.881, 10.453, 12.312], [8.793, 7.79, 11.975], [2.24, 10.07, 12.211], [6.55, 6.152, 6.074], [5.172, 9.358, 23.916], [7.637, 7.939, 22.574], [2.622, 9.482, 24.03], [8.427, 5.139, 11.955], [8.084, 0.408, 16.887], [-0.131, 0.728, 22.034], [7.372, 2.413, 17.909], [10.145, 9.509, 24.073], [9.473, 0.935, 23.72], [0.704, 2.571, 20.402], [-0.108, 7.763, 21.967], [9.187, 9.376, 19.913], [9.24, 4.272, 23.587], [1.364, 7.828, 18.206], [1.623, 10.009, 16.684], [9.333, 6.315, 19.48], [6.019, 0.822, 18.458], [-0.143, 4.475, 21.935], [2.733, 6.139, 23.957], [7.662, 4.087, 22.403], [7.715, 9.776, 18.611], [0.237, 2.598, 23.866], [8.106, 5.964, 24.048], [6.393, 9.543, 22.347], [8.426, 1.209, 19.354], [6.884, 8.42, 15.446], [5.034, 4.66, 21.939], [3.017, 8.974, 18.05], [5.201, 0.883, 22.111], [7.611, 5.577, 18.771], [3.876, 7.821, 23.468], [1.566, 2.594, 22.341], [8.695, 7.518, 15.749], [2.389, 7.848, 22.054], [1.278, 9.545, 22.423], [1.106, 9.648, 20.338], [3.928, 0.635, 23.721], [4.652, 0.762, 19.89], [0.591, 4.263, 17.891], [9.299, 7.614, 23.625], [0.046, 6.024, 23.929], [9.221, 8.639, 17.473], [2.467, 4.386, 22.113], [6.076, 2.431, 16.232], [5.454, 1.325, 24.728], [5.373, 7.896, 19.848], [8.609, 3.88, 19.218], [8.324, 2.544, 24.429], [6.602, 5.913, 22.53], [-0.072, 4.412, 19.792], [7.712, 0.454, 22.999], [3.889, 2.498, 20.148], [3.996, 4.522, 23.622], [0.214, 3.166, 16.068], [9.886, 3.609, 14.261], [8.753, 3.149, 16.653], [5.128, 7.849, 21.862], [3.153, 2.599, 23.791], [7.673, 5.991, 16.809], [4.043, 7.11, 18.617], [1.23, 6.018, 20.248], [5.225, 6.351, 23.904], [2.406, 0.73, 22.199], [1.36, 6.049, 22.359], [9.983, -0.293, 16.323], [6.416, 9.678, 20.355], [5.685, 3.878, 24.408], [6.433, 6.148, 20.354], [10.251, 0.748, 19.964], [6.22, 4.071, 18.484], [0.1, 7.865, 19.738], [6.514, 2.392, 23.489], [4.261, 4.584, 19.606], [0.303, 1.428, 13.014], [3.68, 4.988, 17.147], [5.486, 5.064, 14.832], [1.65, 5.92, 17.02], [0.006, 6.57, 15.625], [3.109, 0.596, 18.379], [0.042, 1.314, 15.285], [3.935, 9.364, 19.837], [7.475, 3.84, 14.778], [6.736, 7.952, 18.395], [0.261, 5.486, 13.689], [3.943, 3.55, 15.456], [5.411, 6.837, 16.37], [1.634, 4.49, 15.221], [4.273, 8.942, 16.572], [2.157, 2.258, 16.511], [8.241, 6.321, 14.048], [5.959, 0.075, 15.384], [9.601, 9.114, 14.826]]}, "notes_on_the_results": {"known_limit": "Where our DFT code holds a lanthanide's 4f shell in the core, it uses pslibrary's PAW files with an added f projector. That projector was set by agreement with VASP, so a repeat in VASP isn't wholly independent. "}, "run_times": ["melt and quench of 2 cells with the learned potential PET-MAD, 64 runs (164 atoms): 1,934 to 5,823 s each on 4 vCPUs (AMD EPYC, Intel Xeon).", "r²SCAN relaxation in VASP, 128 runs (164 atoms): 898 to 4,539 s each on 16 vCPUs (AMD EPYC, Intel Xeon).", "HSE06 single point in VASP, 4 runs (164 atoms): 1,324 to 2,390 s each on 16 vCPUs (AMD EPYC, Intel Xeon)."]}